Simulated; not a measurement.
{"formula": "CuNi5S8", "space_group": "F-43m", "property": "magnetocrystalline anisotropy and orbital moments", "method": {"name": "r²SCAN with spin–orbit coupling, by second variation with a local stand-in for r²SCAN's exchange–correlation kernel in the spins' response", "program": "dft", "known_error": "We haven't tested its orbital moments against measurements."}, "notes": ["Orbital moments are means over a site's atoms, within atomic spheres, in second variation, and positive where parallel to the atom's spin.", "The finest k-mesh has 216 points, with 123 empty bands and a smearing of 0.1 eV.", "The remaining notes are on the crystal's structure and ground state.", "Without a U, r²SCAN can turn an insulating sulfide or selenide with moments into a metal, as r²SCAN did GaV₄S₈ in our tests, though most such metals had no gap in HSE06 either.", "r²SCAN can give a metal moments that are too large, or that the real one lacks, and can choose the wrong order."], "values": {"anisotropy_constant_MJ_per_m3": null, "spin_magnetisation_T": 0.06, "orbital_moments_μB": {"spins along a": {"Cu": 0.006, "Ni1": 0.05, "Ni2": 0.024}}}, "structure": {"cell": {"a": 9.487}, "sites": [["Cu", "4a", 0, 0, 0], ["Ni", "4c", 0.25, 0.25, 0.25], ["Ni", "16e", 0.6249, 0.6249, 0.6249], ["S", "16e", 0.3836, 0.3836, 0.3836], ["S", "16e", 0.8644, 0.8644, 0.8644]], "relaxed_in": "r²SCAN", "starting_structure": "a calculated one from the Alexandria database"}, "ground_state": {"method": "r²SCAN", "program": "dft", "energy_above_hull_meV_per_atom": 4, "magnetic_order": "ferrimagnetic"}, "notes_on_the_results": {"notes": ["In the calculated order, spins are parallel out to 3.35 Å, and opposed in all of the Ni1–Ni2 pairs at 3.93 Å. An element's sites are numbered as they come in the structure. The real crystal's pattern can be another.", "Spin–orbit coupling is added to the collinear state by second variation. In r²SCAN the spin moments within atomic spheres are Cu −0.04, Ni1 −0.62, Ni2 0.50, S1 −0.03 μB.", "The crystal and its order are cubic, so to second order in the coupling no direction is favoured. The fourth-order constant that is left isn't calculated. In a metal it is usually some hundredths of a MJ/m³, but can be much more where an atom has a large orbital moment."]}, "run_times": {"this_property": ["r²SCAN single point with force-theorem magnetic anisotropy (14 atoms, 6×6×6 k-mesh, spin-polarised): 1.8 min on 4 vCPUs (AMD EPYC)."]}}